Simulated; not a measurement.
{"formula": "Fe2NiPt4Cu", "space_group": "P4mm", "property": "magnetic ground state among collinear orders", "method": {"name": "r²SCAN", "program": "dft", "known_error": "On metals of V to Ni other than oxides and halides in our tests, it told rightly whether a magnet has a net moment or is an antiferromagnet in 82 of 96, made strong magnets' net moments 14% too large on average, and gave moments to 13 of 22 that have no magnetic order. Its competing phases and elements may have used any of our builds. Put on one zero, their energies agreed within 0.13 meV per atom in nine of ten, but about one magnetic run in fifty ended in another state."}, "notes": ["The moments are spins alone, and a site's is that within a sphere whose radius is about 0.4 of its atom's shortest bond.", "A label such as Fe1 counts that element's sites, in the structure's order.", "The values with spin–orbit coupling rest on a further run, with no atom moved and the spins started along c. All the others leave it out.", "Moments that are too large can reverse the polarisation's sign, as they do in iron.", "r²SCAN puts the magnetic metals Cr, Fe and Co too low in energy beside many of their compounds, so one that has been made can seem unstable, most of all where that element is among its competing phases.", "In our tests r²SCAN made most magnetic metals' net moments too large, a few by over half. A weak moment can be several times too large, and even a large one may not be real."], "caution": "Some of these results are doubtful; see the notes after them.", "structure": {"cell": {"a": 2.732, "c": 14.584}, "sites": [["Fe", "1a", 0, 0, 0], ["Fe", "1a", 0, 0, 0.2555], ["Ni", "1a", 0, 0, 0.5064], ["Pt", "1b", 0.5, 0.5, 0.1281], ["Pt", "1b", 0.5, 0.5, 0.3826], ["Pt", "1b", 0.5, 0.5, 0.6256], ["Pt", "1b", 0.5, 0.5, 0.8756], ["Cu", "1a", 0, 0, 0.7496]], "relaxed_in": "r²SCAN", "starting_structure": "a calculated one from the Materials Project"}, "values": {"magnetic_order": "ferromagnetic", "kind_of_order_is_decided_in_this_method": true, "net_moment_μB_per_formula_unit": 8.73, "magnetisation_T": 0.93, "site_moments_μB": {"Fe1": 3.31, "Fe2": 3.3, "Ni": 1.04, "Pt1": 0.41, "Pt2": 0.4, "Pt3": 0.27, "Pt4": 0.28, "Cu": 0.05}, "spin_polarisation_at_fermi_level_percent": -52, "with_spin_orbit": {"sizes_of_spin_moments_μB": {"Fe": 3.29, "Ni": 1.01, "Pt": {"from": 0.25, "to": 0.4}}, "net_spin_moment_μB_per_formula_unit": 8.62}, "without_it_on_the_same_k_points": {"sizes_of_spin_moments_μB": {"Fe": 3.3, "Ni": 1.04, "Pt": {"from": 0.27, "to": 0.41}}, "net_spin_moment_μB_per_formula_unit": 8.74}, "list_of_orders": [{"order": "parallel spins", "energy_meV_per_magnetic_atom": 0}, {"order": "spins opposed in none of the Fe1–Fe1 pairs at 2.73 Å, none of the Fe2–Fe2 pairs at 2.73 Å, none of the Fe1–Fe2 pairs at 3.73 Å and all at 10.86 Å", "energy_meV_per_magnetic_atom": 6.4}, {"order": "spins opposed in none of the Fe1–Fe1 pairs at 2.73 Å, none of the Fe2–Fe2 pairs at 2.73 Å, all of the Fe1–Fe2 pairs at 3.73 Å and none at 10.86 Å", "energy_meV_per_magnetic_atom": 10.8}, {"order": "spins opposed in all of the Fe1–Fe1 pairs at 2.73 Å, none of the Fe2–Fe2 pairs at 2.73 Å, half of the Fe1–Fe2 pairs at 3.73 Å and half at 10.86 Å", "energy_meV_per_magnetic_atom": 54}]}, "ground_state": {"method": "r²SCAN", "program": "dft", "energy_above_hull_meV_per_atom": 64}, "notes_on_the_results": {"notes": ["By their coarse meshes of k-points, the list's energies can be several meV off.", "The polarisation is averaged over about 0.1 eV, and is negative since it favours the minority spin.", "This is the lowest state found from 18 collinear starts. The list's distances and energies, per Fe or Ni atom, are from rougher runs with fewer k-points, on the structure relaxed from parallel spins. With the full k-points, and relaxed only where that promised a gain, the best other state lies 5.8 meV per Fe or Ni atom higher. The list leaves out further states, from +12.9 up."]}}